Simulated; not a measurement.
{"formula": "Cs2CeF6", "space_group": "P-3m1", "property": "orbital make-up of the electronic states", "method": {"name": "r²SCAN, with Löwdin's projections of the states", "program": "our DFT code", "known_error": "In our tests on 61 crystals, our DFT code and VASP agreed within 0.05 eV on a centre and 1 point on a share nine times in ten, but another choice of orbitals often changes a share by 10 to 60% of itself, and typically moves a centre by 0.1 eV, or by 0.3 for an early metal's d and 0.7 for a metal's p."}, "notes": ["Our DFT code projects the states on free atoms' orbitals, made orthogonal by Löwdin's method, and our own script averages over energy, so counts and shares are approximate.", "A shell's centre is the mean energy of the middle 80% of its filled states, over all its element's atoms, and its marks are the means around their 10% and 90% points. Its count includes its share of the bonds, so a formally empty shell has one too.", "What a shell has below the lowest energy that is counted, as in the 2s bands of N, O and F, is left out, so its count can be short.", "Energies are from the valence-band top, and states are counted down to −12 eV, or −17 for Cs 5p. A shell may have gaps between its marks, so its centre is a mean and needn't be a level. Weight in a distant band can pull a mark far out, and the centre too.", "The shares of the highest filled and the lowest empty state are means over any states that are degenerate with them. Those within 0.3 eV can differ, since a flatter band nearby can outweigh that state.", "The rest of the states lies in shells that aren't named, such as most elements' outer s, or in no orbital, as between the atoms. Most metals' empty p shells aren't projected on, so their neighbours' counts and shares take in part of that weight.", "The empty d shell of Cs isn't projected on, so the other atoms' shares take in part of that weight.", "The d shell of Ce is wide enough to take in part of the neighbours' states, so its weight in the filled states can be too high.", "These states are calculated without spin–orbit coupling, which would split Ce 4f and Cs 5p.", "The remaining notes are on the crystal's structure and ground state.", "The gap of a halide in r²SCAN is typically 25 to 35% too narrow, by our tests."], "values": {"filled_shells": {"Cs 5p": {"electrons_per_atom": 5.9, "centre_eV": -4.07, "lower_mark_eV": -4.3, "upper_mark_eV": -3.0}, "Ce 5d": {"electrons_per_atom": 1.2, "centre_eV": -1.64, "lower_mark_eV": -3.0, "upper_mark_eV": -1.2}, "Ce 4f": {"electrons_per_atom": 0.8, "centre_eV": -0.67, "lower_mark_eV": -1.0, "upper_mark_eV": -0.1}, "F 2p": {"electrons_per_atom": 5.5, "centre_eV": -0.83, "lower_mark_eV": -1.8, "upper_mark_eV": -0.2}}, "shares_within_0.3_eV_of_the_valence_band_top_percent": {"F 2p": 90, "Ce 4f": 3, "the rest": 7}, "shares_within_0.3_eV_of_the_conduction_band_bottom_percent": {"Ce 4f": 97, "F 2p": 2}, "shares_of_the_highest_filled_state_percent": {"F 2p": 90, "Ce 4f": 2, "the rest": 8}, "shares_of_the_lowest_empty_state_percent": {"Ce 4f": 100}}, "structure": {"cell": {"a": 6.61, "c": 4.94}, "sites": [["Cs", "2d", "1/3", "2/3", 0.2959], ["Ce", "1a", 0, 0, 0], ["F", "6i", 0.1605, 0.8395, 0.7682]], "relaxed_in": "r²SCAN", "starting_structure": "a calculated one, made by putting other elements into a structure from the Materials Project or the Crystallography Open Database and relaxing it with the learned potential PET-OMat"}, "ground_state": {"method": "r²SCAN", "program": "our DFT code", "energy_above_hull_meV_per_atom": 0, "magnetic_order": "none"}, "notes_on_the_results": {"notes": ["The highest energy at which Cs 5p holds most of the states is −3.77 eV, and the next band begins 1.70 eV above that."]}, "run_times": {"this_property": ["Our DFT code, r²SCAN single point with density of states (9 atoms, 5×5×5 k-mesh, 1,100-point k-mesh for the density of states): 7 s on 16 vCPUs (AMD EPYC)."]}}